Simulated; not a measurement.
{"material": "P4₂/mnm MgF₂(101) on Fm-3m Ir(111)", "what": "A dielectric film's permittivity, and the inverse capacitance of its ideal interface, calculated in r²SCAN+rVV10", "check_against_measurements": "The interface capacitance from this method failed its check against measurements, so it is only an ideal, abrupt interface's and shouldn't be taken for a real device's. On six measured capacitors it did worse than guessing, being about 60 m²/F too low for two of amorphous Al₂O₃, for which sapphire stood in, and from 7 too low to 9 too high for the others. The permittivities were far better than guessing, but also missed the bars that were set beforehand: the static one through a few crystals with soft modes, and the electronic one narrowly.", "cell": {"method": "Both lattices are from r²SCAN+rVV10 in VASP, and the electrode is strained to fit the film. This is the pair's smallest fit, whose faces needn't be those that would grow. The learned potential PET-MAD, with D3's dispersion, relaxed 32 placings and chose the endings and how the two lie. r²SCAN+rVV10 in our DFT code then relaxed the stack to 0.01 eV/Å, within any symmetry that it nearly had, and with the electrode's last 3 Å held where that potential left it. The DFT runs have no spin. It wasn't searched for unstable modes, and nothing tests whether the two would react.", "film": {"bulk_lattice_lengths_A": [4.586, 4.586, 3.027], "atoms": 54, "thickness_between_outer_atoms_A": 21.7, "plane_at_the_interface_before_relaxing": "2 F"}, "electrode": {"bulk_lattice_lengths_A": [3.833, 3.833, 3.833], "atoms": 20, "thickness_between_outer_atoms_A": 8.8, "plane_at_the_interface_before_relaxing": "4 Ir", "strain_in_the_plane": "+1.4% and −2.3%"}, "shortest_distance_across": "2.27 Å, from the electrode's Ir to the film's F"}, "definitions": "The permittivity is along the film's normal. For a film of thickness t, 1/C per area is t/(ε ε₀) plus this one interface's inverse capacitance, and a capacitor's other interface adds its own. t counts from where the film would begin if all its atoms had the density of its middle, and each Å by which that plane is moved into the film adds 11.29/ε m²/F. A negative value only means that the film acts thinner than t. The added oxide thickness is the same quantity in Å of SiO₂. The electrode's imperfect screening is included. A small part of that, the Fermi level's rise within its bands, was worked out from its levels outside the program. Here t counts from 1.64 Å above the electrode's highest atom. Our DFT code's own output counts t from the input's dielectric_boundary, midway between the two sides, and lacks that small part, so it prints another value.", "with_relaxed_ions": {"method": "r²SCAN+rVV10, on 6×5 k-points with 0.15 eV of Gaussian smearing. A charged sheet over the film draws in 3×10¹² electrons per cm², and the values come from a straight line through the potential's change in the film. The ions relax in its field, at 0 K, with the film free along its normal and in shear but clamped in its plane. Constant forces cancel those that the first relaxation left.", "program": "Our DFT code (PAW, 500 eV)", "known_error": "The permittivity was a median of 4% from measurements at room temperature, on 39 crystals, but four of the five measured above 30 came out 18 to 110% too high. The inverse capacitance failed its check, and in trials on about 40 stacks a thicker film, a tighter relaxation or an electrode's finer k-mesh moved it by up to 0.8 m²/F, but for one that then fell into another structure.", "errors_from_the_lines_bend_and_any_leak_alone": {"permittivity": 0.01, "inverse_capacitance_m2_per_F": 0.06}, "static_permittivity": 4.8, "inverse_interface_capacitance_m2_per_F": -2.4, "added_oxide_thickness_A": -0.8}, "with_frozen_ions": {"method": "r²SCAN+rVV10, on 6×5 k-points with 0.15 eV of Gaussian smearing. A charged sheet over the film draws in 3×10¹² electrons per cm², and the values come from a straight line through the potential's change in the film. The ions are frozen.", "program": "Our DFT code (PAW, 500 eV)", "known_error": "The permittivity was 5% too high on average, against 36 measured crystals. This inverse capacitance wasn't compared with measurements. A k-mesh twice as fine moved it by up to 0.3 m²/F on ten electrodes. VASP repeated it within 0.5 on five of the six stacks that had a value in both codes.", "errors_from_the_lines_bend_and_any_leak_alone": {"permittivity": 0.0005, "inverse_capacitance_m2_per_F": 0.02}, "electronic_permittivity": 1.98, "inverse_interface_capacitance_m2_per_F": 0.1, "added_oxide_thickness_A": 0.0}, "bulk_crystal": {"method": "The dielectric response of the film's bulk crystal in r²SCAN+rVV10, along the film's normal, at 0 K and in a fixed cell", "program": "our DFT code", "known_error": "Against measurements, the electronic value was 5% too high on average (41 crystals). The static one was a median of 5% off (43), but up to 60% too high where a mode is soft, and over three times too high in rutile.", "pressure_at_this_lattice_GPa": 1.2, "static_permittivity": 4.72, "electronic_permittivity": 1.98}, "structure": {"about": "As relaxed above. The first 54 atoms are the film's.", "cell_in_the_plane_A": [[4.586, 0.0], [0.0, 5.495]], "symbols": "F F Mg Mg F F F F Mg Mg F F F F Mg Mg F F F F Mg Mg F F F F Mg Mg F F F F Mg Mg F F F F Mg Mg F F F F Mg Mg F F F F Mg Mg F F Ir Ir Ir Ir Ir Ir Ir Ir Ir Ir Ir Ir Ir Ir Ir Ir Ir Ir Ir Ir", "positions_A": "1.37 1.10 38.77; 0.89 3.85 38.77; 0.11 2.30 38.00; 2.15 5.05 38.00; 3.17 3.41 37.33; 3.68 0.66 37.33; 1.39 4.93 36.20; 0.87 2.18 36.20; 4.55 0.57 35.50; 2.30 3.32 35.50; 3.16 1.71 34.73; 3.69 4.46 34.73; 1.40 3.27 33.71; 0.86 0.52 33.71; -0.01 4.41 32.95; 2.27 1.66 32.95; 3.17 0.06 32.19; 3.68 2.80 32.19; 1.38 1.59 31.17; 0.88 4.33 31.17; -0.02 2.74 30.41; 2.28 -0.01 30.41; 3.18 3.89 29.64; 3.67 1.14 29.64; 1.38 -0.08 28.64; 0.88 2.66 28.64; -0.02 1.07 27.87; 2.28 3.82 27.87; 3.18 2.23 27.10; 3.67 4.97 27.10; 1.38 3.74 26.10; 0.89 1.00 26.10; -0.02 4.90 25.33; 2.28 2.15 25.33; 3.18 0.56 24.56; 3.67 3.31 24.56; 1.38 2.08 23.55; 0.88 4.83 23.55; -0.02 3.23 22.78; 2.28 0.49 22.78; 3.17 4.39 22.02; 3.67 1.64 22.02; 1.38 0.42 21.01; 0.88 3.17 21.01; 4.57 1.57 20.24; 2.28 4.32 20.24; 3.16 2.72 19.49; 3.69 -0.03 19.49; 1.37 4.24 18.46; 0.90 1.49 18.46; 4.59 5.39 17.71; 2.26 2.64 17.70; 3.26 1.12 17.04; 3.60 3.87 17.05; 0.45 3.89 6.00; 3.49 3.90 8.17; 4.24 5.27 10.39; 0.40 3.90 12.61; 3.45 3.89 14.78; 0.45 1.15 6.00; 3.49 1.15 8.17; 4.24 2.52 10.40; 0.40 1.14 12.62; 3.44 1.15 14.79; 2.74 5.27 6.00; 1.20 5.27 8.17; 1.95 1.15 10.38; 2.70 5.27 12.59; 1.14 5.27 14.78; 2.74 2.52 6.00; 1.20 2.52 8.17; 1.95 3.90 10.38; 2.69 2.52 12.60; 1.15 2.52 14.78"}, "run_times": ["structure search with the learned potential PET-MAD and D3 (74 atoms): 139 s on 16 vCPUs (Intel Xeon).", "r²SCAN+rVV10 relaxation of the stack in our DFT code (74 atoms): 208 s on 16 vCPUs (AMD EPYC).", "r²SCAN+rVV10 gating of the stack with frozen ions in our DFT code (74 atoms): 490 s on 16 vCPUs (AMD EPYC).", "r²SCAN+rVV10 gating of the stack with relaxed ions in our DFT code (74 atoms): 673 s on 32 vCPUs (AMD EPYC).", "r²SCAN+rVV10 dielectric response of the bulk crystal in our DFT code (6 atoms): 23 s on 16 vCPUs (AMD EPYC)."]}